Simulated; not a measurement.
{"formula": "BaF2", "space_group": "Pnma", "property": "point defect", "of": {"defect": "Y on Ba's site"}, "method": {"name": "r²SCAN supercell at one k-point, searched from several starting structures in PBEsol, corrected for its size, and set against HSE06's band edges", "program": "VASP 6.6.1, with our DFT code for the band edges and the permittivity, and pydefect 0.10.1 for the correction"}, "notes": ["Charges from +1 to −3 were calculated, in a supercell of 48 atoms whose images lie 10.4 Å apart. There, at one mean-value k-point, away from Γ, VASP relaxed 22 defect structures with PBEsol, and then, with r²SCAN, the best at each charge that the defect held. A relaxation stops, often at its first step in the second functional, once it is predicted to gain under 4 meV more in the first or 8 meV in the second, and that gain is counted. One that runs out of steps may have up to 50 meV left. The size correction (after Kumagai and Oba) uses a static permittivity of 10.1 to 11.3 by axis.", "The remaining notes are on the crystal's structure and ground state.", "A real form can lie above another if it is made at high pressure or temperature. DFT can also misrank two forms, as r²SCAN puts rutile above anatase, and hcp Co above bcc.", "The gap of a halide in r²SCAN is typically 25 to 35% too narrow, by our tests."], "caution": "Some of these results are doubtful; see the notes after them.", "structure": {"cell": {"a": 6.692, "b": 4.042, "c": 7.929}, "sites": [["Ba", "4c", 0.2492, 0.25, 0.1161], ["F", "4c", 0.3578, 0.25, 0.4308], ["F", "4c", 0.4699, 0.25, 0.8305]], "relaxed_in": "r²SCAN", "starting_structure": "a calculated one from the Materials Project"}, "values": {"host_band_gap_eV": 9.12, "stable_charges": [1, 0, -1], "transition_levels": [{"charges": "+1/0", "above_valence_band_eV": 8.23, "below_conduction_band_eV": 0.89}, {"charges": "0/-1", "above_valence_band_eV": 8.4, "below_conduction_band_eV": 0.72}], "formation_energy_with_fermi_level_at_valence_band_top_eV": {"+1": -6.73, "0": 1.5, "-1": 9.89, "-2": 19.07, "-3": 28.16}, "formation_energy_with_fermi_level_in_mid_gap_eV": -2.17, "growth_for_these_energies": {"favours_the_defect": "most", "chemical_potentials_from_elements_at_0_K_eV": {"Y": 0.0, "Ba": -0.26}, "in_equilibrium_with": ["elemental Y", "solid Ba₄Y₃F₁₇ from the Materials Project"]}, "unpaired_electrons": {"+1": 0, "0": 1, "-1": 0}, "capture_of_a_carrier": {"charge_before": 0, "captures": "hole", "zero_phonon_line_eV": 8.23, "relaxation_energy_eV": 2.5, "mean_phonon_energy_meV": null, "huang_rhys_factor": null, "classical_barrier_to_nonradiative_capture_eV": null, "emission_peak_if_radiative_eV": 5.73, "emission_width_at_300_K_eV": 0.88}}, "ground_state": {"method": "r²SCAN", "program": "our DFT code", "energy_above_hull_meV_per_atom": 20, "magnetic_order": "none"}, "notes_on_the_results": {"notes": ["Aligned by the mean electrostatic potential, HSE06's valence-band top lies 1.03 eV below r²SCAN's, and its conduction-band bottom 0.34 eV above r²SCAN's, whose gap is 7.75 eV with the supercell's settings. Unless it is said below, a deep level stays put while those edges move, so its depth changes by that edge's shift.", "At a charge of +1, it has 7 F at 2.27 to 2.29 Å, where Ba had 9 F at 2.60 to 3.02 Å (of which 2 F are now 3.30 to 3.32 Å away). At a charge of 0, with one unpaired electron and 72% of the atoms' spin on one Y, it has 6 F at 2.27 to 2.33 Å, where Ba had 9 F at 2.60 to 3.02 Å (of which 3 F are now 3.44 to 4.21 Å away), and lies 0.3 Å off the site, and one F atom has moved 1.3 Å away from the defect's site. At a charge of −1, it has 6 F at 2.28 to 2.43 Å, where Ba had 9 F at 2.60 to 3.02 Å (of which 3 F are now 3.55 to 4.47 Å away), and lies 0.3 Å off the site, and one F atom has moved 1.6 Å away from the defect's site.", "At a charge of 0 the defect can capture a hole from the valence-band top, which frees 8.23 eV. The atoms then rearrange, by 9.3 amu^½ Å in mass-weighted distance, and give 2.50 eV to phonons, so the emission peaks at 5.73 eV. Of that relaxation, 0.74 eV is the correction for the cell's size, mostly for the ions' polarisation beyond it. The motion and its forces are only those within the cell. An atom moves by 1.5 Å or more, so that distance is too long if a like site lies nearer. By the forces that set off that motion, the phonons' mean energy is 27 meV, and so the Huang–Rhys factor is 94. That makes the band 0.61 eV wide at half its height in the cold, and 0.88 eV at 300 K. The two states' parabolas cross 3.3 eV up, which is the classical barrier to capture without light. Any error in HSE06's gap passes into these energies. One pair of parabolas doesn't describe so long a move, so the phonons' energy, the Huang–Rhys factor and the barrier can't be trusted. The hole is taken from its band's edge, though by this method it first traps itself in this crystal, by 1.56 eV, which would lower the zero-phonon line by as much. In our tests in GaN, this method's emission peaks were 0.15 to 0.9 eV too low.", "At a charge of −1 and −3 at least one starting structure didn't settle, or rearranged the whole cell, and is left out.", "F₂ is taken as no richer than at 1000 K and 1 bar, and all else is at 0 K. With the Fermi level less than 6.73 eV above the valence-band top its energy is below zero, so it would form until it had pushed the Fermi level back.", "The charge 0 is stable by only 0.08 eV, which is within this method's error, so it may not be stable at all. Only the nearest neighbours are listed, so longer bonds may be left out. Where Y has a partly filled d shell, its levels are less sure, since r²SCAN misplaces such a shell. HSE06 often makes so wide a gap too narrow, by a few tenths of an eV or, in the widest, by over 2 eV, so levels may lie further from one edge or both than is given, and one just inside the true gap may be missed. The edges' error also passes into the formation energies of charged states, and of those with a shallow or localised carrier.", "The remaining notes are on the crystal's structure and ground state.", "The crystal lies 20 meV per atom above another structure of this formula, a measured one (COD 9009004) in space group Fm-3m."], "on_the_method": {"known_error": "Twenty donors' levels were 0.15 eV from measured ones on average, but the seven deeper than 0.1 eV were 0.4 off and the worst 1.4; formation energies were 0.5 eV off for Schottky and Frenkel pairs, nearly all in halides, and a like calculation of neutral oxygen vacancies was 0.8 eV off."}}, "run_times": {"this_property": ["Our DFT code, r²SCAN single point (12 atoms, 54 k-points): 9 s on 4 vCPUs (AMD EPYC).", "Our DFT code, HSE06 single point (12 atoms, 45 k-points): 27 s on 16 vCPUs (AMD EPYC).", "Our DFT code, r²SCAN single point with band energies (12 atoms, 108 k-points, bands at 4 k-points): 12 s on 4 vCPUs (AMD EPYC).", "Our DFT code, r²SCAN DFPT Γ-point phonons, permittivity and Born charges with their ground state (12 atoms, 54 k-points, further k-points of its own for the field's response): 25 s on 16 vCPUs (AMD EPYC).", "pydefect, finite-size charge corrections, 26 runs: 2 to 4 s each on 4 vCPUs, summing to 69 s.", "Its runs, timed or not, include those on the perfect crystal, and any on an element, but not those behind its hull of competing phases."]}}